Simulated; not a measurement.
{"formula": "Cu3MoTe4", "space_group": "P-43m", "property": "magnetic moments under pressure", "method": {"name": "r²SCAN+rVV10, from cells of slightly less and more volume with the shape and atoms relaxed, at 0 K", "program": "dft", "known_error": "In our tests of r²SCAN on three strongly magnetic metals, the net moment's fall with pressure was within 12% of the measured one in two of them, but three times too small in YFe₂, and in 29 crystals whose d ln m/d ln V was 1 or more, another meta-GGA found no magnetic order in half, and typically differed by a factor of two in the rest."}, "notes": ["The values leave out spin–orbit coupling.", "The remaining notes are on the crystal's structure and ground state.", "r²SCAN+rVV10 can give a metal moments that are too large, or that the real one lacks, and can choose the wrong order."], "caution": "The crystal's structure or ground state is in some doubt; see the notes after the results.", "structure": {"cell": {"a": 5.871}, "sites": [["Cu", "3c", 0, 0.5, 0.5], ["Mo", "1b", 0.5, 0.5, 0.5], ["Te", "4e", 0.2424, 0.2424, 0.2424]], "relaxed_in": "r²SCAN+rVV10", "starting_structure": "a calculated one, made by putting other elements into a structure from the Materials Project or the Crystallography Open Database and relaxing it with the learned potential PET-OMat"}, "values": {"log_moment_slope_with_log_volume": 0.53, "hydrostatic_bulk_modulus_GPa": 30.2}, "ground_state": {"method": "r²SCAN+rVV10", "program": "dft", "energy_above_hull_meV_per_atom": 53, "magnetic_order": "ferromagnetic"}, "notes_on_the_results": {"notes": ["With 2% less and more volume (steps of 0.02 in ln V), and the shape and atoms relaxed, in the same magnetic order, the pressure changes by +0.59 and −0.61 GPa, which is a bulk modulus of 30.2 GPa.", "The integral of the spin density's size, which is 0.16 μB per atom, changes by −1.10% when squeezed and by +1.02% when stretched, so d ln m/d ln V is 0.53. The net moment doesn't change.", "The remaining notes are on the crystal's structure and ground state.", "The Mo ions lie on a symmetry axis and, by a rough count from the net moment, may have their d level partly filled. Uniform strains that split it led to no clearly lower state, but no run started from a Jahn–Teller distortion that alternates from ion to ion. So r²SCAN+rVV10 could have missed a gap that needs such a distortion, or an order of the orbitals or charges."]}, "run_times": {"this_property": ["r²SCAN+rVV10 relaxation in a fixed cell, 3 runs (8 atoms, 500 k-points, spin-polarised): from 12 s (1 step) to 25 s (3 steps) on 16 vCPUs, summing to 56 s."]}}